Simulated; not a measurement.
{"formula": "WMo3Se4S4", "space_group": "P3m1", "property": "electric field gradients and quadrupole couplings", "method": {"name": "r²SCAN+rVV10", "program": "dft", "known_error": "In our tests on 74 crystals, 83 quadrupole couplings of various elements lay typically 10% from the measured ones, and within 25% four times in five, though small ones can be far off."}, "notes": ["The gradients are for atoms at rest. Vzz is the tensor's principal value of largest size. A coupling is the size of eQVzz/h, for the isotope's tabulated quadrupole moment Q (Stone, IAEA, INDC(NDS)-0833, 2021). A site's number counts its element's sites in the structure's order.", "Spin–orbit coupling is left out, which can move the gradients at and beside W. In our tests it moved some heavy elements' by next to nothing, and Bi's in Bi₂Se₃ by over half.", "We haven't compared a gradient at W with measurement, so the known error doesn't cover it."], "caution": "The crystal's structure or ground state is in some doubt; see the notes after the results.", "values": {"sites": {"W": {"Vzz_1e21_V_per_m2": -19.0, "asymmetry": 0.0}, "Mo1": {"Vzz_1e21_V_per_m2": -5.95, "asymmetry": 0.0, "isotope": "95Mo", "quadrupole_coupling_size_MHz": 3.17, "highest_NQR_line_MHz": 0.95}, "Mo2": {"Vzz_1e21_V_per_m2": -8.46, "asymmetry": 0.0, "isotope": "95Mo", "quadrupole_coupling_size_MHz": 4.5, "highest_NQR_line_MHz": 1.35}, "Mo3": {"Vzz_1e21_V_per_m2": -5.95, "asymmetry": 0.0, "isotope": "95Mo", "quadrupole_coupling_size_MHz": 3.17, "highest_NQR_line_MHz": 0.95}, "Se1": {"Vzz_1e21_V_per_m2": -9.85, "asymmetry": 0.0}, "Se2": {"Vzz_1e21_V_per_m2": -10.0, "asymmetry": 0.0}, "Se3": {"Vzz_1e21_V_per_m2": -9.93, "asymmetry": 0.0}, "Se4": {"Vzz_1e21_V_per_m2": -9.85, "asymmetry": 0.0}, "S1": {"Vzz_1e21_V_per_m2": -5.87, "asymmetry": 0.0, "Vzz_axis": "along c", "isotope": "33S", "quadrupole_coupling_size_MHz": 9.85, "highest_NQR_line_MHz": 4.92}, "S2": {"Vzz_1e21_V_per_m2": -5.77, "asymmetry": 0.0, "Vzz_axis": "along c", "isotope": "33S", "quadrupole_coupling_size_MHz": 9.68, "highest_NQR_line_MHz": 4.84}, "S3": {"Vzz_1e21_V_per_m2": -5.3, "asymmetry": 0.0, "Vzz_axis": "along c", "isotope": "33S", "quadrupole_coupling_size_MHz": 8.89, "highest_NQR_line_MHz": 4.45}, "S4": {"Vzz_1e21_V_per_m2": -5.24, "asymmetry": 0.0, "Vzz_axis": "along c", "isotope": "33S", "quadrupole_coupling_size_MHz": 8.8, "highest_NQR_line_MHz": 4.4}}}, "structure": {"cell": {"a": 3.235, "c": 25.587}, "sites": [["W", "1a", 0, 0, 0], ["Mo", "1a", 0, 0, 0.4911], ["Mo", "1b", "1/3", "2/3", 0.2416], ["Mo", "1b", "1/3", "2/3", 0.7497], ["Se", "1a", 0, 0, 0.6839], ["Se", "1a", 0, 0, 0.8154], ["Se", "1b", "1/3", "2/3", 0.4254], ["Se", "1b", "1/3", "2/3", 0.5569], ["S", "1a", 0, 0, 0.1815], ["S", "1a", 0, 0, 0.3017], ["S", "1b", "1/3", "2/3", 0.0602], ["S", "1b", "1/3", "2/3", 0.9397]], "relaxed_in": "r²SCAN+rVV10", "starting_structure": "a calculated one from the Alexandria database"}, "ground_state": {"method": "r²SCAN+rVV10", "program": "dft", "energy_above_hull_meV_per_atom": 14, "magnetic_order": "none"}, "notes_on_the_results": {"notes": ["By Löwdin's projections, S1's p orbital along the axis of Vzz holds 1.55 electrons, and the two across it 1.39 each on average; S2's p orbital along the axis of Vzz holds 1.55 electrons, and the two across it 1.39 each on average; S3's p orbital along the axis of Vzz holds 1.56 electrons, and the two across it 1.40 each on average. These counts move charge from anions to cations, so they compare only between sites with like neighbours, and to about 0.03 electron. In our tests an imbalance of under 0.2 electron followed the gradient poorly.", "The remaining notes are on the crystal's structure and ground state.", "At its size, the gap in r²SCAN+rVV10 is typically 20 to 40% too narrow, by our tests, and can be under half the real one."]}, "run_times": {"this_property": ["r²SCAN+rVV10 single point with electric field gradients (12 atoms, 225 k-points): 33 s on 4 vCPUs (AMD EPYC).", "r²SCAN+rVV10 single point (12 atoms, 225 k-points): 43 s on 4 vCPUs (AMD EPYC).", "Together these used 5.1 vCPU-minutes."]}}